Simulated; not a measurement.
{"formula": "LaZnSbO", "space_group": "P4/nmm", "property": "point defect", "of": {"defect": "Fe on Zn's site"}, "method": {"name": "HSE06 supercell at one k-point, with the atoms held where r²SCAN left them after a search in PBEsol, and corrected for its size", "program": "VASP 6.6.1, with our DFT code for the band gap and the permittivities, and pydefect 0.10.1 for the correction", "known_error": "Twelve levels of V to Ni in five semiconductors, none an oxide or halide, lay 0.2 eV too near the valence band on average and up to 0.75."}, "notes": ["Charges from +2 to −4 were calculated, in a supercell of 48 atoms whose images lie 9.5 Å apart. There, at one mean-value k-point, away from Γ, VASP relaxed 38 defect structures with PBEsol, and then, with r²SCAN, the best at each charge that the defect held. A relaxation stops, often at its first step in the second functional, once it is predicted to gain under 4 meV more in the first or 8 meV in the second, and that gain is counted. One that runs out of steps may have up to 50 meV left. The size correction (after Kumagai and Oba) uses a static permittivity of 24 to 26 by axis, from our DFT code's perturbation theory with r²SCAN. That functional gives this crystal a direct gap of only 0.20 eV, so the permittivity is a rough one, from a coarse k-mesh that avoids the points of high symmetry.", "Where Fe has a partly filled d or f shell, its levels are less sure, since its structures and spins come from semilocal functionals, and a hybrid too can misplace such a shell.", "An electron that might trap itself beside it wasn't sought. Only the nearest neighbours are listed, so longer bonds may be left out.", "The remaining notes are on the crystal's structure and ground state.", "With spin–orbit coupling a gap in r²SCAN is usually too narrow, so it needn't be nearer the real one than the gap without."], "caution": "The crystal's structure or ground state is in some doubt; see the notes after the results.", "structure": {"origin_choice": 2, "cell": {"a": 4.228, "c": 9.602}, "sites": [["La", "2c", 0.25, 0.25, 0.3796], ["Zn", "2a", 0.75, 0.25, 0], ["Sb", "2c", 0.25, 0.25, 0.8226], ["O", "2b", 0.75, 0.25, 0.5]], "relaxed_in": "r²SCAN", "starting_structure": "a calculated one from the Materials Project"}, "values": {"host_band_gap_eV": 0.58, "stable_charges": [0], "transition_levels": []}, "ground_state": {"method": "r²SCAN", "program": "our DFT code", "energy_above_hull_meV_per_atom": 0, "magnetic_order": "none"}, "notes_on_the_results": {"notes": ["VASP then ran HSE06 on four of the defect's structures and on the perfect cell, with the atoms held. Those are the states that were stable in r²SCAN or might become so, with any other spin that lay lowest in PBEsol but that neither of the two could hold, and the hybrid hasn't tested any other charge. The valence-band top is the perfect cell's highest level, moved by r²SCAN's step from its k-point to the true top, and the gap of 0.6 eV is HSE06's by our DFT code. Spin–orbit coupling is left out, and may narrow that gap by up to a few tenths of an eV.", "The defect is neutral at every Fermi level, with no level found in the gap. No positive state was found to be stable in the gap (though the crossing (+1/0) lies only 0.09 eV inside the valence band). No negative state was found to be stable in the gap (though the crossing (0/−1) lies only 0.05 eV inside the conduction band).", "Counting from the valence-band top, the study from r²SCAN's energies, in the same gap, has (+1/0) at 0.05 eV; (0/−1) at 0.48 eV.", "At a charge of 0, with four unpaired electrons and 92% of the atoms' spin on one Fe, it has 4 Sb at 2.65 to 2.74 Å and 4 Zn at 2.88 to 2.95 Å, where Zn had 4 Sb at 2.71 Å and 4 Zn at 2.99 Å.", "The remaining notes are on the crystal's structure and ground state.", "In r²SCAN, a gap as narrow as this crystal's is often half the real one, or less."]}, "run_times": {"this_property": ["Our DFT code, r²SCAN single point (8 atoms, 64 k-points): 8 s on 4 vCPUs (Intel Xeon).", "Our DFT code, HSE06 single point (8 atoms, 147 k-points): 2.0 min on 16 vCPUs (Intel Xeon).", "Our DFT code, HSE06 single point with band energies, 5 runs (8 atoms, 147 k-points): from 2.5 min (bands at 5 k-points) to 4.9 min (bands at 9 k-points) on 16 vCPUs (Intel Xeon), summing to 19 min.", "Our DFT code, r²SCAN single point with band energies (8 atoms, 147 k-points, bands at 4 k-points): 11 s on 4 vCPUs (Intel Xeon).", "Our DFT code, r²SCAN DFPT permittivity and Born charges with their ground state (8 atoms, 75 k-points): 5.6 min on 4 vCPUs (Intel Xeon).", "Our DFT code, r²SCAN DFPT Γ-point phonons with their ground state (8 atoms, 75 k-points): 6.2 min on 16 vCPUs (Intel Xeon).", "pydefect, finite-size charge corrections, 44 runs: 1 to 3 s each on 4 vCPUs, summing to 96 s.", "Its runs, timed or not, include those on the perfect crystal, and the semilocal search for the defect's structures."]}}